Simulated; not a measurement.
{"material": "amorphous As₂₇Ge₂₅Te₄₈", "family": "selector and phase-change alloys", "design": {"base": "Te", "second": "Ge", "second_percent": 25, "third": "As", "third_percent": 27, "fourth": null, "fourth_percent": 0}, "nominal_atomic_percent": {"As": 27.0, "Ge": 25.0, "Te": 48.0}, "method": "One cell of this glass, which learned potentials quenched from the melt and DFT then relaxed. One cell's values scatter about the glass's. The melts were cooled under a load, which was chosen to bring six trial glasses near their measured densities. So fast a quench leaves more disorder than a real glass has, and the composition may really crystallise or unmix. VASP then calculated the cells in r²SCAN+rVV10 at one k-point, without spin. A cell counts as relaxed if no force is over 0.15 eV/Å. A learned potential proposes how the ions follow a strain or a field, and directions in which it slides are pinned. That can leave one cell's modulus a fifth too high. The moduli are Voigt's averages, an upper bound. Neighbours are counted within 0.4 Å of the sum of their covalent radii but not across four-membered rings, and their means are over the atoms. The mean bond length averages each kind of bond's median. The formation energy is from the elements' crystals and molecules, whose runs had their own cutoff and k-meshes, with no correction. The electrons' responses are plain r²SCAN's. The spectrum is of independent electrons on a finer mesh, with the empty bands raised by HSE06's shift. Tauc's line is fitted where α is 100,000 to 400,000 per cm. The index is at 1550 nm, from that spectrum alone. The index leaves out the defects' absorption, below the Tauc gap or under 0.25 eV in r²SCAN. A nearly gapless cell's index can be a fifth from the others'.", "check_against_measurements": {"summary": "Against measurements on chalcogenide films and glasses, this method's mean error, and its root-mean-square error in a change, were: density 3% low and 4% (32 cases, and 1 with no value); Young's modulus 14% low and 20% (32 cases); index 7% high and 11% (18 cases); dielectric constant κ 4% high and 24% (8 cases, and 2 with no value); Tauc gap 22% low and 29% (27 cases). Over amorphous materials of all sorts, they were 1% high and 2% for 50 bond lengths, and 1% high and 13% for 53 coordination numbers. Between like materials the Tauc gap did no better than predicting no change. There were too few cases to judge dielectric constant κ. No formation energy or thermal conductivity was compared.", "properties": {"density": {"bar": "met", "least_change_taken_as_resolved": "10%"}, "Young's modulus": {"bar": "missed, with an error in a change of 20%, against a bar of 13% and 44% for predicting no change", "least_change_taken_as_resolved": "22%"}, "refractive index": {"bar": "missed, with an error in a change of 11%, against a bar of 3.5% and 22% for predicting no change", "least_change_taken_as_resolved": "13%"}, "mean bond length": {"bar": "missed, with an error in a change of 2.7% among films, against a bar of 2% and 22% for predicting no change", "least_change_taken_as_resolved": "4%"}, "mean coordination number": {"bar": "missed, with an error in a change of 13% (15% among films), against a bar of 10% and 69% for predicting no change", "least_change_taken_as_resolved": "17%"}}, "failed": {"Tauc gap, between like materials": "an error in a change of 29%, against a bar of 9% and 24% for predicting no change"}}, "atoms_in_the_cell": {"As": 28, "Ge": 26, "Te": 50}, "density_g_per_cm3": 5.211, "youngs_modulus_gpa": 20.729, "mean_coordination": 2.769, "mean_bond_length_angstrom": 2.598, "formation_energy_ev_per_atom": 0.065, "static_dielectric_constant": 18.096, "refractive_index": 3.96, "tauc_gap_ev": 0.681, "bulk_modulus_gpa": 17.31, "shear_modulus_gpa": 7.97, "electronic_dielectric_constant": 12.897, "hse06_gap_between_levels_at_gamma_ev": 0.886, "failures": [], "structure_from_the_learned_potential": {"cubic_cell_side_angstrom": 14.784, "positions_angstrom": {"As": [[6.074, 10.106, 9.466], [4.693, 8.839, 7.795], [4.981, 8.635, 3.007], [11.683, 7.276, 10.44], [3.79, 13.956, 5.053], [9.904, 0.597, 5.414], [12.081, 7.433, 14.763], [11.558, 13.66, 4.749], [11.727, 9.796, 10.548], [1.628, 13.677, 13.288], [8.281, 1.867, 2.291], [13.649, 11.3, 4.665], [11.514, 7.458, 7.94], [3.832, 7.865, 9.984], [14.341, 7.972, 2.879], [5.506, 8.917, 12.954], [2.44, 4.541, 11.703], [0.385, 13.305, 5.148], [2.655, 6.893, 12.725], [14.134, 6.036, 0.158], [8.176, 14.203, 1.91], [11.268, 14.725, 12.374], [4.738, 1.249, 13.797], [12.903, 9.311, 1.389], [9.243, 0.634, 8.943], [0.546, 9.485, 4.614], [6.137, 8.005, 10.752], [6.696, 7.188, 14.267]], "Ge": [[3.782, 2.043, 8.205], [5.029, 2.812, 4.046], [8.28, 13.847, 4.354], [6.99, 8.457, 1.595], [8.643, 11.897, 7.635], [4.814, 12.88, 11.908], [7.43, 10.324, 13.393], [4.436, 0.58, 11.464], [3.881, 4.146, 0.988], [6.179, 14.257, 5.595], [3.074, 9.855, 13.425], [14.096, 10.212, 10.974], [0.26, 7.241, 13.022], [4.93, 6.512, 4.232], [10.954, 1.002, 14.565], [3.642, 11.483, 5.009], [12.811, 12.853, 12.874], [8.478, 0.991, 11.386], [9.224, 8.004, 2.636], [2.695, 3.581, 4.503], [11.134, 2.1, 9.477], [2.297, 0.332, 2.071], [2.802, 5.824, 7.369], [12.281, 13.189, 7.074], [10.51, 5.214, 7.535], [14.101, 6.895, 10.781]], "Te": [[10.606, 5.994, 1.657], [5.99, 10.372, 4.674], [8.704, 2.331, 14.532], [8.729, 7.888, 5.197], [8.371, 4.703, 8.954], [4.158, 5.142, 9.747], [14.222, 12.758, 10.665], [1.102, 2.664, 2.747], [12.631, 6.49, 4.256], [2.757, 10.603, 7.322], [5.235, 3.797, 13.458], [13.436, 4.022, 13.33], [12.689, 10.648, 7.006], [0.581, 8.672, 9.364], [6.225, 1.838, 10.131], [13.833, 6.856, 6.817], [6.15, 4.779, 2.651], [11.057, 10.86, 12.911], [0.199, 4.581, 10.116], [9.34, 5.164, 5.187], [0.037, 9.779, 13.464], [5.446, 5.575, 6.599], [10.594, 2.251, 3.509], [3.268, 10.939, 10.915], [14.437, 13.218, 0.184], [13.62, 0.338, 4.029], [3.206, 14.248, 7.613], [9.004, 8.214, 13.366], [6.373, 13.113, 7.962], [2.047, 10.904, 2.977], [7.443, 12.5, 11.93], [2.182, 1.241, 10.399], [10.548, 13.147, 9.119], [12.277, 3.295, 7.501], [6.398, 2.046, 6.111], [14.657, 14.151, 7.59], [2.354, 6.126, 4.071], [3.841, 12.551, 14.421], [9.772, 3.686, 11.123], [1.692, 3.345, 6.894], [13.039, 1.36, 11.099], [10.691, 13.674, 1.294], [7.029, 11.016, 1.069], [2.128, 1.341, 14.273], [8.519, 9.509, 8.585], [4.978, 0.974, 2.235], [3.05, 6.694, 0.544], [12.803, 2.509, 0.817], [10.588, 10.16, 2.182], [9.319, 11.555, 5.156]]}}, "structure_relaxed_by_dft": {"cubic_cell_side_angstrom": 14.893, "positions_angstrom": {"As": [[6.272, 10.235, 9.586], [5.068, 8.897, 7.807], [5.012, 8.698, 2.875], [11.741, 7.502, 10.568], [3.791, 13.955, 5.196], [9.874, 0.689, 5.473], [12.121, 7.525, 0.072], [11.588, 13.901, 4.89], [11.912, 10.042, 10.684], [1.759, 13.547, 13.473], [8.264, 1.813, 2.282], [13.613, 11.511, 4.617], [11.642, 7.588, 8.038], [4.024, 7.895, 9.874], [14.442, 8.108, 2.947], [5.873, 9.051, 12.94], [2.384, 4.666, 11.677], [0.315, 13.481, 5.175], [2.619, 7.016, 12.681], [14.192, 6.115, 0.167], [8.198, 14.231, 1.928], [11.297, 14.768, 12.567], [4.736, 1.346, 13.911], [12.955, 9.429, 1.457], [9.212, 0.671, 9.176], [0.421, 9.707, 4.643], [6.296, 8.04, 10.747], [6.437, 7.069, 14.316]], "Ge": [[3.828, 1.967, 8.23], [4.993, 2.806, 4.061], [8.332, 13.926, 4.385], [7.005, 8.456, 1.411], [8.821, 12.06, 7.657], [4.916, 13.172, 12.004], [8.302, 9.923, 13.087], [4.384, 0.719, 11.567], [3.764, 4.315, 0.961], [6.209, 14.289, 5.633], [3.425, 9.947, 13.326], [14.261, 10.402, 11.278], [0.224, 7.325, 13.123], [4.993, 6.602, 4.215], [10.935, 1.021, 14.698], [3.699, 11.447, 5.022], [12.937, 12.995, 13.175], [8.356, 0.672, 11.613], [9.185, 7.915, 2.558], [2.671, 3.624, 4.491], [11.021, 2.264, 9.785], [2.251, 0.257, 2.144], [2.725, 5.791, 7.381], [12.37, 13.383, 7.187], [10.556, 5.352, 7.71], [14.151, 7.099, 10.869]], "Te": [[10.825, 5.988, 1.81], [6.067, 10.506, 4.416], [8.675, 2.351, 14.657], [8.413, 7.637, 5.065], [8.459, 4.917, 9.206], [4.163, 5.173, 9.726], [14.364, 12.969, 10.964], [1.099, 2.628, 2.74], [12.744, 6.66, 4.396], [2.86, 10.235, 7.184], [5.145, 3.89, 13.576], [13.472, 4.105, 13.444], [12.702, 10.795, 6.965], [0.614, 8.938, 9.582], [6.291, 1.87, 10.287], [13.937, 6.83, 6.982], [6.09, 4.776, 2.624], [11.146, 10.997, 13.044], [0.138, 4.768, 10.151], [9.531, 5.104, 5.302], [0.131, 9.847, 13.749], [5.37, 5.544, 6.585], [10.594, 2.241, 3.477], [3.431, 11.292, 10.914], [14.686, 13.283, 0.323], [13.658, 0.467, 4.162], [3.235, 14.262, 7.732], [8.901, 7.254, 13.421], [6.598, 13.307, 8.05], [2.044, 10.937, 3.006], [7.488, 12.929, 11.885], [2.177, 1.406, 10.443], [10.644, 13.361, 9.249], [12.201, 3.3, 7.705], [6.385, 2.018, 6.102], [14.834, 14.107, 7.676], [2.378, 6.176, 4.022], [4.087, 12.516, 14.536], [10.11, 4.204, 11.286], [1.698, 3.252, 6.883], [12.981, 1.423, 11.33], [10.711, 13.751, 1.277], [7.358, 10.89, 0.598], [2.134, 1.156, 14.38], [8.71, 9.694, 8.677], [4.913, 0.85, 2.386], [3.106, 6.905, 0.377], [12.873, 2.496, 0.76], [10.586, 10.11, 2.312], [9.395, 11.639, 5.157]]}}, "run_times": ["melt and quench on a learned NEP in LAMMPS, and an anneal on PET-MAD-S 1.6, 6 runs (96 to 104 atoms): 912 to 1,822 s each on 4 vCPUs (AMD EPYC).", "r²SCAN+rVV10 relaxation in VASP, 6 runs (96 to 104 atoms): 456 to 2,059 s each on 16 vCPUs (AMD EPYC, Intel Xeon).", "r²SCAN response to a field in VASP, 4 runs (96 to 104 atoms): 2,459 to 7,139 s each on 16 vCPUs (AMD EPYC).", "r²SCAN+rVV10 force constants in VASP, 3 runs (96 to 104 atoms): 534 to 995 s each on 16 vCPUs (AMD EPYC).", "r²SCAN+rVV10 elastic constants in VASP, 6 runs (96 to 104 atoms): 917 to 1,441 s each on 16 vCPUs (AMD EPYC, Intel Xeon).", "HSE06 levels in VASP, 4 runs (96 to 104 atoms): 227 to 378 s each on 16 vCPUs (AMD EPYC).", "r²SCAN optical spectrum in VASP, 4 runs (96 to 104 atoms): 601 to 860 s each on 16 vCPUs (AMD EPYC, Intel Xeon)."]}